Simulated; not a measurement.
{"material": "Al0.67Sc0.33N with Be on 2.08% of the cation sites and O on 2.08% of the anion sites, stress-free", "wanted": "its permittivity, stiffness and piezoelectric constants", "series": ["Wurtzites with 1 Be on cation sites and 1 O on anion sites, in a cell of 48 formula units, stress-free: the host changes", "Al0.67Sc0.33N with 1 X on cation sites and 1 O on anion sites, in a cell of 48 formula units, stress-free: the element X changes", "Al0.67Sc0.33N with n Be on cation sites and n O on anion sites, in a cell of 48 formula units, stress-free: the number n changes"], "method": "Plane-wave PAW DFT in our DFT code, at 0 K, in a neutral periodic cell of 48 formula units, Al31Sc16BeN47O, with a smooth cutoff centred at 570 eV (510 in HSE06). Structures were searched with the learned potential PET-MAD, and relaxed on the forces of r²SCAN+rVV10. The cations are in one fixed quasi-random arrangement. Vacancies and guest anions are on the lowest sites that a search of the stress-free phase found. The cell's a and c are relaxed, and it keeps its hexagonal shape. Values in r²SCAN, PBEsol, LDA and HSE06 are each relaxed again in that functional, on its own lattice. Gaps are between the last filled and the first empty level on four k-points that include Γ, after a search for lower electronic states. Optical permittivities and Born charges are by perturbation theory, on k-points that our DFT code refines. The ions' harmonic response, the stiffness and the Berry phases are by finite differences on the k-point (¼, ¼, ¼), and in HSE06 on those four points.", "definitions": "Permittivities are relative and at fixed strain, stiffnesses are at fixed field, and piezoelectric constants are the proper ones. All are those of one domain, with no part from moving walls, hopping defects or a change of phase. Axis 3 is c, from a cation to the anion that it bonds along c, and the tensors are averaged about it. d33f = e33/C33 and e31f = e31 − e33·C13/C33 are a clamped film's, kt² = e33²/(e33² + ε₀·ε33·C33), and the sound speed is the longitudinal one at open circuit. The effective polar frequency is that at which one vibration with all the Born charges' strength would give the ions' part of the permittivity. The shifts are means along axis 3, for a field or a strain along it, and linearity is tested only there. Coordinations are Hoppe's effective ones.", "known_errors": ["Mean errors of r²SCAN+rVV10 against measurements at room temperature, with marks that were set beforehand: undoped wurtzites' stiffness, 5% on 15 values (mark 10%); undoped wurtzites' piezoelectric constants, 17% on 6 values (mark 20%); undoped wurtzites' static permittivity, 8% on 5 values (mark 15%); AlScN's stiffness, 5% on 14 values (mark 10%) and 8% on 6 changes with doping (mark 50%); AlScN's piezoelectric constants e, 10% on 11 values (mark 20%) and 22% on 2 changes with doping (mark 50%); AlScN's piezoelectric constants d, 13% on 7 values (mark 30%); d33 in wurtzite alloys other than AlScN, 57% on 4 values (mark 30%), which misses; their gain in d33, 37% on 6 changes with doping (mark 50%); AlN alloys' coupling, 36% on 7 values (mark 30%) and 65% on 2 changes with doping (mark 50%), which misses; AlN alloys' sound speed, 6% on 5 values (mark 7%) and 20% on 3 changes with doping (mark 50%); AlN alloys' static permittivity, 19% on 8 values (mark 20%); wurtzites' optical permittivity, 12% on 11 values (mark 10%) and 37% on 5 changes with doping (mark 50%), which misses.", "For AlN and its alloys alone, the sizes were off by these amounts: static permittivity −35 to +15% (9 values); constants e −13 to +24% (14 values); constants d −22 to +28% (9 values); coupling −4 to +94% (7 values); stiffness −16 to +14% (19 values); optical permittivity −6 to −3% (3 values).", "Most alloys' measured values are films' or resonators', and laboratories differ by up to about half, so that error may not all be the method's. Strained films, GaN's piezoelectric constants and hosts other than AlN, GaN and ZnO weren't checked against measurements.", "Against denser k-meshes, in three alloys, the semilocal permittivities, stiffnesses and e33 moved by 0.2% at most, and the shears' e by under 2%.", "In 8 polar cells VASP, along our DFT code's patterns of shifts, differed on average by 12.6% in the ions' part of ε33, 1.2% in e33 and 0.3% in C33.", "In 12 nitride alloys, the standard deviation between two or three quasi-random arrangements was 0 to 8% in e33, 1 to 12% in d33f and 0 to 5% in ε33."], "phases": {"wurtzite": {"static_permittivity_33": {"r²SCAN+rVV10": 13.13, "r²SCAN": 13.08, "PBEsol": 14.14, "LDA": 14.03, "HSE06": 12.94}, "static_permittivity_11": {"r²SCAN+rVV10": 9.4, "r²SCAN": 9.43, "PBEsol": 9.97, "LDA": 9.81, "HSE06": 9.19}, "optical_permittivity_33": {"r²SCAN+rVV10": 5.18, "r²SCAN": 5.15, "PBEsol": 5.68, "LDA": 5.63, "HSE06": 4.92}, "optical_permittivity_11": {"r²SCAN+rVV10": 4.93, "r²SCAN": 4.91, "PBEsol": 5.36, "LDA": 5.32, "HSE06": 4.7}, "e33_C_per_m2": {"r²SCAN+rVV10": 2.58, "r²SCAN": 2.46, "PBEsol": 2.76, "LDA": 2.95, "HSE06": 2.57}, "e31_C_per_m2": {"r²SCAN+rVV10": -0.7, "r²SCAN": -0.67, "PBEsol": -0.71, "LDA": -0.73, "HSE06": -0.69}, "e15_C_per_m2": {"r²SCAN+rVV10": -0.22, "r²SCAN": -0.22, "PBEsol": -0.23, "LDA": -0.23, "HSE06": -0.22}, "d33_pm_per_V": {"r²SCAN+rVV10": 22.9, "r²SCAN": 20.8, "PBEsol": 30.3, "LDA": 33.7, "HSE06": 22.9}, "d31_pm_per_V": {"r²SCAN+rVV10": -8.1, "r²SCAN": -7.4, "PBEsol": -10.6, "LDA": -11.7, "HSE06": -8.1}, "d15_pm_per_V": {"r²SCAN+rVV10": -2.2, "r²SCAN": -2.1, "PBEsol": -2.4, "LDA": -2.3, "HSE06": -2.1}, "d33f_pm_per_V": {"r²SCAN+rVV10": 12.62, "r²SCAN": 11.8, "PBEsol": 15.33, "LDA": 16.4, "HSE06": 12.57}, "e31f_C_per_m2": {"r²SCAN+rVV10": -2.32, "r²SCAN": -2.16, "PBEsol": -2.65, "LDA": -2.92, "HSE06": -2.32}, "thickness_coupling_kt2_percent": {"r²SCAN+rVV10": 21.9, "r²SCAN": 20.1, "PBEsol": 25.2, "LDA": 28.0, "HSE06": 22.0}, "C33_GPa": {"r²SCAN+rVV10": 204, "r²SCAN": 209, "PBEsol": 180, "LDA": 180, "HSE06": 204}, "C11_GPa": {"r²SCAN+rVV10": 303, "r²SCAN": 303, "PBEsol": 286, "LDA": 298, "HSE06": 306}, "C12_GPa": {"r²SCAN+rVV10": 145, "r²SCAN": 142, "PBEsol": 142, "LDA": 150, "HSE06": 144}, "C13_GPa": {"r²SCAN+rVV10": 129, "r²SCAN": 127, "PBEsol": 127, "LDA": 133, "HSE06": 130}, "C44_GPa": {"r²SCAN+rVV10": 101, "r²SCAN": 101, "PBEsol": 95, "LDA": 100, "HSE06": 103}, "sound_speed_along_c_km_per_s": {"r²SCAN+rVV10": 8.8, "r²SCAN": 8.82, "PBEsol": 8.44, "LDA": 8.49, "HSE06": 8.81}, "gap_eV": {"r²SCAN+rVV10": 3.7, "r²SCAN": 3.74, "PBEsol": 3.18, "LDA": 3.12, "HSE06": 4.6}, "lattice_constants_A": {"r²SCAN+rVV10": [3.26, 4.984], "r²SCAN": [3.263, 5.002], "PBEsol": [3.267, 4.963], "LDA": [3.244, 4.906], "HSE06": [3.262, 4.985]}, "what_explains_them_in_r²SCAN+rVV10": {"c_over_a": 1.529, "mean_u": 0.3946, "least_and_most_buckling_of_a_column_A": [0.33, 0.73], "volume_per_cation_site_A3": 22.94, "density_g_per_cm3": 3.376, "by_element": {"Al": {"coordination": 4.0, "bond_A": 1.906, "bader_charge_e": 2.49, "born_charge_11_33_e": [2.63, 2.76], "shift_against_N_pm_per_MV_per_cm": 0.27, "shift_against_N_pm_per_percent_of_strain": 1.06}, "Sc": {"coordination": 4.0, "bond_A": 2.07, "bader_charge_e": 1.89, "born_charge_11_33_e": [3.01, 3.27], "shift_against_N_pm_per_MV_per_cm": 0.46, "shift_against_N_pm_per_percent_of_strain": 2.32}, "Be": {"coordination": 3.0, "bond_A": 1.719, "bader_charge_e": 1.73, "born_charge_11_33_e": [1.74, 1.89], "shift_against_N_pm_per_MV_per_cm": 0.34, "shift_against_N_pm_per_percent_of_strain": 1.77}, "N": {"coordination": 3.8, "bond_A": 1.937, "bader_charge_e": -2.29, "born_charge_11_33_e": [-2.75, -2.92]}, "O": {"coordination": 3.2, "bond_A": 2.013, "bader_charge_e": -1.4, "born_charge_11_33_e": [-2.26, -2.69], "shift_against_N_pm_per_MV_per_cm": 0.14, "shift_against_N_pm_per_percent_of_strain": -0.1}}, "largest_shear_stress_that_the_held_shape_leaves_GPa": 0.6, "vacancies'_and_guest_anions'_sites": [{"what": "O", "bonded_sites": ["Be", "Sc", "Sc", "Sc"], "nearest_dopant_A": 2.0}], "effective_polar_frequency_11_33_per_cm": [612, 487], "ions'_part_of_the_permittivity_33": {"linear": 7.95, "between fields of ±1 MV/cm": 7.93}, "with_the_ions_clamped": {"e33_C_per_m2": -0.51, "C33_GPa": 362}, "ions'_part_of_e33_C_per_m2": {"linear": 3.08, "between strains of ±0.5%": 3.09}}}}, "changes": {"from": "AlN with Sc on 33.3% of the cation sites, stress-free", "the wurtzite phase's static permittivity along c": {"r²SCAN+rVV10": 0.2, "r²SCAN": 0.19, "PBEsol": 0.23, "LDA": 0.27, "HSE06": 0.16, "methods_agree_on_the_sign": "yes"}, "the wurtzite phase's e33, in C/m²": {"r²SCAN+rVV10": 0.06, "r²SCAN": 0.05, "PBEsol": 0.07, "LDA": 0.1, "HSE06": 0.04, "methods_agree_on_the_sign": "yes"}, "the wurtzite phase's d33 with its plane clamped, in pm/V": {"r²SCAN+rVV10": 0.56, "r²SCAN": 0.48, "PBEsol": 0.81, "LDA": 1.11, "HSE06": 0.4, "methods_agree_on_the_sign": "yes"}, "the wurtzite phase's thickness coupling kt², in %": {"r²SCAN+rVV10": 0.9, "r²SCAN": 0.8, "PBEsol": 1.2, "LDA": 1.6, "HSE06": 0.6, "methods_agree_on_the_sign": "yes"}, "the wurtzite phase's C33, in GPa": {"r²SCAN+rVV10": -5, "r²SCAN": -4, "PBEsol": -5, "LDA": -7, "HSE06": -4, "methods_agree_on_the_sign": "yes"}}, "r²SCAN+rVV10_structure_of_the_wurtzite_phase": {"cell_A": [[9.781, 0.0, 0.0], [0.0, 11.294, 0.0], [0.0, 0.0, 9.968]], "fractional_positions": {"Al": "0.9990 0.0089 0.0012; 0.1659 0.2430 0.0005; 0.9977 0.1600 0.2520; 0.9934 0.0067 0.5049; 0.1526 0.2533 0.5014; 0.9945 0.1691 0.7523; 0.1628 0.4127 0.7522; 0.1573 0.9243 0.2575; 0.9905 0.4986 0.5073; 0.9950 0.6691 0.7449; 0.1588 0.9187 0.7503; 0.3332 0.1673 0.2615; 0.5076 0.4076 0.2590; 0.5102 0.2475 0.4997; 0.3394 0.4955 0.0071; 0.5030 0.7460 0.9996; 0.5106 0.9185 0.2589; 0.5133 0.7496 0.5062; 0.5055 0.9112 0.7467; 0.8327 0.2455 0.9993; 0.6701 0.1600 0.2581; 0.6742 0.9976 0.5050; 0.8326 0.2482 0.5043; 0.6742 0.1633 0.7474; 0.8303 0.4123 0.7493; 0.6604 0.4972 0.9980; 0.8380 0.9202 0.2583; 0.6761 0.5015 0.5054; 0.8305 0.7503 0.5045; 0.6734 0.6678 0.7523; 0.8391 0.9201 0.7471", "Sc": "0.1609 0.4098 0.2372; 0.9961 0.4948 0.9777; 0.1563 0.7536 0.0093; 0.1571 0.7523 0.4854; 0.3335 0.9965 0.0026; 0.5016 0.2520 0.0000; 0.3366 0.9976 0.4862; 0.3288 0.1639 0.7342; 0.5046 0.4175 0.7384; 0.3382 0.6718 0.2418; 0.3310 0.4943 0.4862; 0.3310 0.6694 0.7479; 0.6702 0.9984 0.9946; 0.8315 0.4107 0.2469; 0.8348 0.7547 0.9968; 0.6743 0.6678 0.2476", "Be": "0.9914 0.7032 0.2752", "N": "0.9976 0.0021 0.1934; 0.1656 0.2305 0.1925; 0.9936 0.1674 0.4432; 0.1428 0.4127 0.4431; 0.9992 0.0069 0.6941; 0.1467 0.2558 0.6909; 0.9991 0.1717 0.9437; 0.1812 0.4068 0.9510; 0.1493 0.7581 0.2246; 0.9799 0.6573 0.4425; 0.1483 0.9305 0.4438; 0.9972 0.4988 0.7067; 0.1513 0.7572 0.6993; 0.9982 0.6657 0.9310; 0.1533 0.9260 0.9418; 0.3369 0.9995 0.2239; 0.5027 0.2427 0.2127; 0.3302 0.1847 0.4560; 0.5204 0.4106 0.4524; 0.3335 0.9820 0.6984; 0.5154 0.2403 0.6900; 0.3253 0.1683 0.9423; 0.4982 0.4259 0.9448; 0.3468 0.4875 0.2051; 0.5081 0.7663 0.1874; 0.3490 0.6748 0.4532; 0.5217 0.9091 0.4477; 0.3176 0.4935 0.6927; 0.5165 0.7505 0.6950; 0.3375 0.6603 0.9685; 0.5012 0.9015 0.9350; 0.6713 0.9996 0.2058; 0.8331 0.2340 0.1909; 0.6718 0.1617 0.4489; 0.8325 0.4124 0.4560; 0.6708 0.9985 0.6981; 0.8332 0.2488 0.6942; 0.6764 0.1703 0.9357; 0.8153 0.4061 0.9426; 0.6563 0.4908 0.1882; 0.8505 0.7610 0.2045; 0.6708 0.6643 0.4547; 0.8366 0.9171 0.4514; 0.6836 0.5084 0.6939; 0.8335 0.7543 0.6986; 0.6592 0.6586 0.9459; 0.8488 0.9267 0.9348", "O": "0.9945 0.4989 0.1791"}}, "run_times": ["one phase's search with PET-MAD, and its r²SCAN+rVV10 relaxations in our DFT code, 2 runs (96 atoms): 337 to 1,812 s each on 8 vCPUs (AMD EPYC, Intel Xeon).", "r²SCAN+rVV10 relaxations and responses to fields and strains, for 1 phase, in our DFT code (96 atoms): 958 s on 16 vCPUs (Intel Xeon 6975P-C).", "the phases relaxed again in r²SCAN, in our DFT code, with steps from PET-MAD (96 atoms): 34 s on 8 vCPUs (AMD EPYC).", "r²SCAN relaxations and responses to fields and strains, for 1 phase, in our DFT code (96 atoms): 476 s on 16 vCPUs (AMD EPYC).", "the phases relaxed again in PBEsol, in our DFT code, with steps from PET-MAD (96 atoms): 48 s on 8 vCPUs (Intel Xeon).", "PBEsol relaxations and responses to fields and strains, for 1 phase, in our DFT code (96 atoms): 298 s on 16 vCPUs (AMD EPYC 9R45).", "the phases relaxed again in LDA, in our DFT code, with steps from PET-MAD (96 atoms): 47 s on 8 vCPUs (Intel Xeon).", "LDA relaxations and responses to fields and strains, for 1 phase, in our DFT code (96 atoms): 348 s on 16 vCPUs (AMD EPYC).", "HSE06 relaxations and responses to fields and strains, for 1 phase, in our DFT code (96 atoms): 145 s on one H100."]}